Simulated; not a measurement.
{"formula": "Sr2MgZnBi4", "space_group": "I-4m2", "property": "orbital make-up of the electronic states", "method": {"name": "r²SCAN+rVV10, with Löwdin's projections of the states", "program": "our DFT code", "known_error": "In our tests on 61 crystals, our DFT code and VASP agreed within 0.05 eV on a centre and 1 point on a share nine times in ten, but another choice of orbitals often changes a share by 10 to 60% of itself, and typically moves a centre by 0.1 eV, or by 0.3 for an early metal's d and 0.7 for a metal's p."}, "notes": ["Our DFT code projects the states on free atoms' orbitals, made orthogonal by Löwdin's method, and our own script averages over energy, so counts and shares are approximate.", "A shell's centre is the mean energy of the middle 80% of its filled states, over all its element's atoms, and its marks are the means around their 10% and 90% points. Its count includes its share of the bonds, so a formally empty shell has one too.", "In our tests against measurement (in arXiv:1505.05245 and arXiv:2007.11150), r²SCAN put the d states of Zn and Cd 1.6 to 3.2 eV too high.", "Energies are from the Fermi level, and states are counted down to −17 eV. A shell may have gaps between its marks, so its centre is a mean and needn't be a level. Weight in a distant band can pull a mark far out, and the centre too.", "Densities of states are of both spins, and are converged to about 5%, except beside narrow peaks and in dips. Those at the Fermi level are averaged over about 0.1 eV, so beside a steep edge they take in its tail.", "The rest of the states lies in shells that aren't named, such as most elements' outer s, or in no orbital, as between the atoms. Most metals' empty p shells aren't projected on, so their neighbours' counts and shares take in part of that weight.", "The empty d shell of Sr is projected on for the shares, and not for the counts.", "The d shell of Sr is wide enough to take in part of the neighbours' states, so its weight at the Fermi level can be too high.", "These states are calculated without spin–orbit coupling, which would split Bi 6p."], "structure": {"cell": {"a": 4.546, "c": 23.491}, "sites": [["Sr", "4e", 0, 0, 0.1133], ["Mg", "2c", 0, 0.5, 0.25], ["Zn", "2d", 0, 0.5, 0.75], ["Bi", "4e", 0, 0, 0.3272], ["Bi", "4f", 0, 0.5, 0.5009]], "relaxed_in": "r²SCAN+rVV10", "starting_structure": "a calculated one from the Open Quantum Materials Database"}, "values": {"filled_shells": {"Zn 3d": {"electrons_per_atom": 10.0, "centre_eV": -7.8, "lower_mark_eV": -7.8, "upper_mark_eV": -7.7}, "Bi 6s": {"electrons_per_atom": 1.8, "centre_eV": -10.92, "lower_mark_eV": -11.9, "upper_mark_eV": -7.4}, "Bi 6p": {"electrons_per_atom": 4.2, "centre_eV": -2.37, "lower_mark_eV": -4.8, "upper_mark_eV": -0.8}}, "states_at_the_fermi_level_per_eV_per_atom": 0.18, "mean_states_per_eV_per_atom_in_ranges_from_the_fermi_level": {"−1.5 to 0 eV": 0.46, "−0.3 to 0 eV": 0.18, "0 to 0.3 eV": 0.09, "0 to 1.5 eV": 0.27}, "shares_at_the_fermi_level_percent": {"Bi 6p": 60, "Sr 4d": 35, "Bi 6s": 2, "the rest": 3}, "states_at_the_fermi_level_per_eV_per_atom_of_its_element": {"Sr 4d": 0.25, "Zn 3d": 0.001, "Bi 6s": 0.007, "Bi 6p": 0.21}}, "ground_state": {"method": "r²SCAN+rVV10", "program": "our DFT code", "energy_above_hull_meV_per_atom": 10, "magnetic_order": "none"}, "notes_on_the_results": {"notes": ["Within 1.5 eV of the Fermi level the density of states, per eV and atom and averaged over about 0.1 eV, is highest (0.95) at the lower end of that range. Within 1.5 eV of the Fermi level it is lowest (0.075) at +0.10 eV."]}, "run_times": {"this_property": ["Our DFT code, r²SCAN+rVV10 single point with density of states, 2 runs (8 atoms, 8×8×8 k-mesh, 15×15×15 k-mesh for the density of states): 55 to 65 s each on 16 vCPUs (AMD EPYC).", "Of these, the runs added for the analysis of the shells (methods run: r²SCAN+rVV10) used 15 vCPU-minutes.", "Of these, the runs added for the analysis of the Fermi level (methods run: r²SCAN+rVV10) used 17 vCPU-minutes.", "A calculation may also rest on runs that weren't added for it."]}}